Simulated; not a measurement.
{"formula": "YScRh2", "space_group": "P4/mmm", "property": "electric field gradients and quadrupole couplings", "method": {"name": "r²SCAN", "program": "dft", "known_error": "In our tests on 74 crystals, 83 quadrupole couplings of various elements lay typically 10% from the measured ones, and within 25% four times in five, though small ones can be far off."}, "notes": ["The gradients are for atoms at rest. Vzz is the tensor's principal value of largest size. A coupling is the size of eQVzz/h, for the isotope's tabulated quadrupole moment Q (Stone, IAEA, INDC(NDS)-0833, 2021)."], "caution": "Some of these results are doubtful; see the notes after them.", "values": {"sites": {"Y": {"Vzz_1e21_V_per_m2": 1.96, "asymmetry": 0.0}, "Sc": {"Vzz_1e21_V_per_m2": -0.84, "asymmetry": 0.0, "Vzz_axis": "along c", "isotope": "45Sc", "quadrupole_coupling_size_MHz": 4.47, "highest_NQR_line_MHz": 0.957}, "Rh": {"Vzz_1e21_V_per_m2": -2.34, "asymmetry": 0.79}}}, "structure": {"cell": {"a": 4.682, "c": 3.33}, "sites": [["Y", "1a", 0, 0, 0], ["Sc", "1c", 0.5, 0.5, 0], ["Rh", "2e", 0, 0.5, 0.5]], "relaxed_in": "r²SCAN", "starting_structure": "a calculated one from the Alexandria database"}, "ground_state": {"method": "r²SCAN", "program": "dft", "energy_above_hull_meV_per_atom": 45, "magnetic_order": "none"}, "notes_on_the_results": {"notes": ["At Y and Rh, a coarser mesh of k-points may change the gradient by up to a quarter, or by 0.04 × 10²¹ V/m² where it is small."]}, "run_times": {"this_property": ["r²SCAN single point with electric field gradients (4 atoms, 13,294 k-points): 8 s on 16 vCPUs (AMD EPYC).", "r²SCAN single point with electric field gradients (4 atoms, 5,408 k-points): 29 s on 4 vCPUs (Intel Xeon).", "Together these used 4.1 vCPU-minutes."]}}